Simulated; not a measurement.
{"formula": "Ba2VSe4", "space_group": "P2_1/m", "property": "phonon spectrum", "method": {"name": "harmonic phonons by finite displacements in r²SCAN+rVV10", "program": "The DFT code for the forces and phonopy 4.13 for the interpolation, with our own scripts for the force constants and sums", "known_error": "In our tests on crystals that r²SCAN makes magnetic metals, the highest optical frequency at Γ, without any longitudinal shift, was typically 4% from the measured one and at worst 19% (12 crystals), but it gave a stable ferromagnet (hcp Co) a large imaginary mode in two programs."}, "notes": ["The force constants are from frozen waves at 8 distinct wavevectors, on a superlattice that is at least 13 Å across. The softest waves were calculated again with more k-points.", "Its magnetic state has less symmetry than its space group, as has any distortion that comes with it, which can split modes, and where it makes two kinds of one named point, the softer is listed.", "The electrons are smeared by 0.15 eV, which weakens any anomaly that comes from the Fermi surface.", "The sums over the modes are given whether or not the crystal survives to each temperature, and leave out anharmonicity, thermal expansion, the electrons' part and the spins' part.", "The k-points can move a metal's low modes far: in our tests a denser mesh raised one by half in one metal, and made a large imaginary one real in another.", "The spectrum is that of this magnetic state, and weak moments that the real metal lacks could hide an instability.", "An instability that the Fermi surface causes between the calculated wavevectors could be missed, as could a weak one to a uniform strain.", "The Debye temperature is that of a Debye spectrum with the same mean frequency, and can lie far from the usual one, which rests on the sound waves.", "The dispersion's lines are in the reciprocal axes of the conventional cell, and run from Γ up to the wave that doubles the primitive cell. A point with * is interpolated, which is least sure for the lowest branches, and can make a real mode imaginary. The moments make some equivalent directions unlike. Each line is only one of those, and its indices don't say which.", "Wavevectors q are in the reciprocal axes of the conventional cell.", "The remaining notes are on the crystal's structure and ground state.", "r²SCAN+rVV10 can choose the wrong magnetic order, or give one to a crystal that really has none."], "caution": "Some of these results are doubtful; see the notes after them.", "values": {"has_imaginary_modes": false, "highest_frequency_cm-1": 377, "optical_frequencies_at_gamma_cm-1": [51, 54, 56, 58, 59, 62, 66, 72, 73, 74, 80, 80, 86, 87, 92, 92, 94, 97, 98, 99, 102, 104, 107, 108, 113, 117, 121, 126, 129, 151, 152, 197, 229, 319, 321, 336, 340, 370, 372], "frequencies_at_zone_boundary_cm-1": {"q = (1/2, 0, 1/2)": [19, 34, 36, 41, 48, 57, 60, 62, 64, 70, 72, 74, 74, 76, 77, 82, 89, 91, 92, 94, 98, 99, 100, 103, 104, 108, 112, 113, 121, 122, 128, 132, 148, 148, 202, 205, 321, 321, 337, 339, 375, 377], "q = (0, 0, 1/2)": [31, 36, 38, 38, 54, 55, 61, 63, 66, 66, 70, 72, 73, 75, 76, 83, 88, 92, 92, 94, 95, 96, 97, 100, 107, 109, 110, 111, 116, 121, 126, 129, 148, 152, 206, 211, 319, 321, 336, 345, 370, 372], "q = (1/2, 0, 0)": [32, 38, 50, 51, 56, 57, 58, 59, 64, 64, 66, 72, 73, 74, 77, 84, 86, 89, 93, 95, 96, 97, 99, 100, 105, 110, 111, 112, 121, 122, 130, 132, 144, 148, 204, 206, 319, 323, 334, 340, 374, 377], "q = (0, 1/2, 0)": [36, 36, 45, 45, 52, 53, 62, 64, 67, 67, 69, 70, 77, 78, 80, 80, 90, 91, 97, 98, 102, 102, 104, 104, 111, 112, 118, 118, 123, 124, 128, 128, 139, 139, 201, 201, 330, 334, 338, 341, 364, 364], "q = (0, 1/2, 1/2)": [41, 42, 50, 50, 52, 53, 61, 61, 65, 66, 72, 72, 80, 81, 82, 82, 89, 90, 94, 94, 103, 103, 105, 105, 113, 114, 114, 114, 122, 122, 130, 130, 137, 137, 198, 198, 324, 330, 344, 348, 363, 364], "q = (1/2, 1/2, 1/2)": [42, 42, 54, 54, 57, 57, 63, 63, 64, 64, 72, 72, 75, 75, 76, 77, 92, 92, 94, 95, 101, 102, 107, 108, 113, 113, 118, 119, 126, 126, 129, 129, 136, 136, 196, 196, 329, 334, 339, 343, 368, 368], "q = (1/2, 1/2, 0)": [44, 44, 55, 56, 58, 59, 59, 60, 67, 67, 73, 73, 78, 78, 80, 81, 85, 85, 92, 92, 102, 102, 109, 109, 113, 114, 116, 116, 128, 128, 129, 129, 135, 135, 197, 197, 332, 332, 338, 338, 368, 368]}, "dispersion_cm-1": {"(ζ, 0, 0)": {"ζ = 0": [0, 0, 0, 51, 54, 56, 58, 59, 62, 66, 72, 73, 74, 80, 80, 86, 87, 92, 92, 94, 97, 98, 99, 102, 104, 107, 108, 113, 117, 121, 126, 129, 151, 152, 197, 229, 319, 321, 336, 340, 369, 372], "ζ = 1/4*": [18, 28, 32, 48, 53, 57, 59, 59, 65, 67, 70, 71, 74, 78, 79, 85, 85, 90, 93, 94, 95, 97, 99, 102, 106, 109, 109, 112, 120, 123, 126, 130, 148, 150, 198, 220, 319, 322, 335, 340, 372, 375], "ζ = 1/2": [32, 38, 50, 51, 56, 57, 58, 59, 64, 64, 66, 72, 73, 74, 77, 84, 86, 89, 93, 95, 96, 97, 99, 100, 105, 110, 111, 112, 121, 122, 130, 132, 144, 148, 204, 206, 319, 323, 334, 340, 374, 377]}, "(0, ζ, 0)": {"ζ = 0": [0, 0, 0, 51, 54, 56, 58, 59, 62, 66, 72, 73, 74, 80, 80, 86, 87, 92, 92, 94, 97, 98, 99, 102, 104, 107, 108, 113, 117, 121, 126, 129, 151, 152, 197, 229, 319, 321, 336, 340, 369, 372], "ζ = 1/4*": [18, 23, 37, 50, 53, 55, 61, 62, 63, 66, 67, 75, 76, 77, 78, 83, 90, 91, 96, 98, 99, 101, 101, 104, 105, 106, 113, 116, 117, 122, 126, 128, 147, 148, 195, 218, 325, 328, 337, 340, 366, 369], "ζ = 1/2": [36, 36, 45, 45, 52, 53, 62, 64, 67, 67, 69, 70, 77, 78, 80, 80, 90, 91, 97, 98, 102, 102, 104, 104, 111, 112, 118, 118, 123, 124, 128, 128, 139, 139, 201, 201, 330, 334, 338, 341, 364, 364]}, "(0, 0, ζ)": {"ζ = 0": [0, 0, 0, 51, 54, 56, 58, 59, 62, 66, 72, 73, 74, 80, 80, 86, 87, 92, 92, 94, 97, 98, 99, 102, 104, 107, 108, 113, 117, 121, 126, 129, 151, 152, 197, 229, 319, 321, 336, 340, 369, 372], "ζ = 1/4*": [17, 20, 33, 47, 53, 55, 55, 61, 62, 69, 72, 73, 74, 77, 79, 83, 87, 92, 92, 94, 95, 98, 98, 101, 106, 108, 109, 112, 117, 122, 125, 129, 150, 152, 200, 222, 319, 321, 336, 343, 370, 372], "ζ = 1/2": [31, 36, 38, 38, 54, 55, 61, 63, 66, 66, 70, 72, 73, 75, 76, 83, 88, 92, 92, 94, 95, 96, 97, 100, 107, 109, 110, 111, 116, 121, 126, 129, 148, 152, 206, 211, 319, 321, 336, 345, 370, 372]}}, "density_of_states": {"bin_width_cm-1": 20, "percent_of_modes": [0, 3, 12, 20, 15, 16, 10, 4, 0, 2, 2, 0, 0, 0, 0, 0, 7, 2, 5]}, "mean_frequency_cm-1": 130, "mean_frequency_by_element_cm-1": {"Ba": 77, "V": 272, "Se": 121}, "debye_temperature_of_the_mean_frequency_K": 249, "widest_gap_cm-1": 90, "branch_groups": [{"branches": 34, "range_cm-1": [0, 152], "kinetic_energy_percent": {"Se": 60, "Ba": 35}}, {"branches": 2, "range_cm-1": [195, 229], "kinetic_energy_percent": {"Se": 98}}, {"branches": 4, "range_cm-1": [319, 348], "kinetic_energy_percent": {"V": 70, "Se": 30}}, {"branches": 2, "range_cm-1": [363, 377], "kinetic_energy_percent": {"V": 74, "Se": 26}}], "zero_point_energy_meV_per_atom": 24.2, "vibrational_free_energy_meV_per_atom": {"50 K": 23, "100 K": 16, "200 K": -12, "298 K": -50, "600 K": -213, "1000 K": -488}, "vibrational_entropy_J_per_K_mol_atoms": {"50 K": 7.8, "100 K": 18.7, "200 K": 33.2, "298 K": 42.5, "600 K": 59.5, "1000 K": 72.1}, "isochoric_heat_capacity_J_per_K_mol_atoms": {"50 K": 12.4, "100 K": 18.8, "200 K": 22.6, "298 K": 23.8, "600 K": 24.6, "1000 K": 24.8}, "isochoric_specific_heat_at_298_K_J_per_g_K": 0.26, "mean_on_site_force_constant_N_per_m": {"Ba": 55, "V": 264, "Se": 93}, "rms_displacement_along_one_axis_at_298_K_Å": {"Ba": 0.123, "V": 0.109, "Se": 0.126}, "rms_displacement_along_one_axis_at_0_K_Å": {"Ba": 0.043, "V": 0.045, "Se": 0.049}, "rms_displacement_by_axis_at_298_K_Å": {"Ba": {"a": 0.127, "b": 0.13, "c": 0.108}, "V": {"a": 0.108, "b": 0.112, "c": 0.104}, "Se": {"a": 0.13, "b": 0.128, "c": 0.119}}}, "structure": {"cell": {"a": 6.949, "b": 6.888, "c": 9.328, "beta": 109.42}, "sites": [["Ba", "2e", 0.1964, 0.25, 0.4156], ["Ba", "2e", 0.2907, 0.25, 0.9617], ["V", "2e", 0.7013, 0.25, 0.7863], ["Se", "2e", 0.862, 0.25, 0.0511], ["Se", "2e", 0.9182, 0.25, 0.6407], ["Se", "4f", 0.477, 0.5083, 0.7203]], "relaxed_in": "r²SCAN+rVV10", "starting_structure": "a calculated one from the Alexandria database"}, "ground_state": {"method": "r²SCAN+rVV10", "program": "dft", "energy_above_hull_meV_per_atom": 3, "magnetic_order": "ferromagnetic", "kind_of_order_is_decided_in_this_method": false}, "notes_on_the_results": {"notes": ["The zone's boundary is listed only where a wave doubles the cell. The softest mode there has 47% of its kinetic energy on Se and 44% on Ba.", "It's calculated as a metal, without LO–TO splitting, so if the real crystal has a gap, the top of each band of modes may be too low.", "The forces are those of its calculated ferromagnetic order at 0 K.", "The remaining notes are on the crystal's structure and ground state.", "The magnetic order is undecided, since an order that lay near or below parallel spins in rougher runs has no final run on this structure.", "A distortion to a lower symmetry shifts atoms by up to 0.01 Å, which is averaged out in the structure that is given.", "Calculated moments can open a gap as narrow as this crystal's in one that is really a metal, as r²SCAN's do in TaSe₂, though a real gap may also be wider."]}, "run_times": {"this_property": ["r²SCAN+rVV10 single point, 212 runs (spin-polarised): from 57 s (14 atoms, 128 k-points) to 8.2 min (28 atoms, 144 k-points) on 16 vCPUs (AMD EPYC), summing to 12 h.", "phonopy, phonon spectrum and thermal properties from given force constants (14 atoms): 2 s on 4 vCPUs (AMD EPYC).", "phonopy, phonon density of states from given force constants (14 atoms): 2 s on 4 vCPUs (AMD EPYC).", "phonopy, phonon dispersion from given force constants (14 atoms): 2 s on 4 vCPUs (AMD EPYC).", "Together these used 189 vCPU-hours."]}}